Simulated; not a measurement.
{"formula": "C14H14MoO6", "space_group": "P-1", "property": "relaxed structure and formation energy", "method": {"name": "r²SCAN+rVV10", "program": "dft", "known_error": "On molecular and organic crystals with hydrogen in our tests, none with a Hubbard U, it put 14 formation energies 0.1 eV per atom below their measured enthalpies, and made volumes 5% too small, on average. Its competing phases and elements may have used any of our builds. Put on one zero, their energies agreed within 0.13 meV per atom in nine of ten, but about one magnetic run in fifty ended in another state."}, "notes": ["The hull is built from a list of measured and predicted phases of these elements, in the same method. Most of those were relaxed by a learned potential and then loosely by DFT, which in a few left the potential's cell as it was.", "In our tests the cohesive energies of 22 transition metals missed by 0.4 eV per atom on average, and a compound carries its elements' errors in proportion.", "The formation energy leaves out zero-point energy, which matters with so much hydrogen.", "The cohesive energy is relative to free atoms, and not to free molecules.", "An organic compound can lie far above the hull and still keep, since its bonds change only over high barriers.", "The groups are judged by their atoms' distances, and leave out bonds to metals.", "A label such as H1 counts that element's sites, in the structure's order.", "The formation energy is relative to bcc Mo, H₂ molecules, graphite and O₂ molecules.", "Our list of phases has no other structure of this formula, so none was compared.", "In a crystal of molecules, the gap in r²SCAN+rVV10 was typically 35 to 45% narrower than by G₀W₀ in our tests."], "structure": {"cell": {"a": 7.227, "b": 9.645, "c": 10.385, "alpha": 84.69, "beta": 77.59, "gamma": 74.7}, "sites": [["Mo", "2i", 0.1742, 0.286, 0.2316], ["H", "2i", -0.0165, 0.0765, 0.3822], ["H", "2i", 0.0919, 0.8547, 0.8403], ["H", "2i", 0.0761, 0.3058, 0.7519], ["H", "2i", 0.1061, 0.1185, 0.7342], ["H", "2i", 0.1315, 0.7607, 0.2494], ["H", "2i", 0.2392, 0.0233, 0.4034], ["H", "2i", 0.2638, 0.556, 0.0818], ["H", "2i", 0.3065, 0.517, 0.336], ["H", "2i", 0.3473, 0.0049, 0.155], ["H", "2i", 0.3469, 0.7795, 0.3774], ["H", "2i", 0.4002, 0.8836, 0.8641], ["H", "2i", 0.44, 0.3087, 0.9609], ["H", "2i", 0.4452, 0.1468, 0.6513], ["H", "2i", 0.4181, 0.3254, 0.6996], ["C", "2i", 0.0092, 0.2156, 0.7799], ["C", "2i", 0.012, 0.3226, 0.4051], ["C", "2i", 0.0633, 0.5955, 0.8199], ["C", "2i", 0.0633, 0.1327, 0.1219], ["C", "2i", 0.1236, 0.1419, 0.9779], ["C", "2i", 0.1363, 0.0685, 0.3392], ["C", "2i", 0.1987, 0.0577, 0.2012], ["C", "2i", 0.3408, 0.459, 0.1273], ["C", "2i", 0.3624, 0.4392, 0.2601], ["C", "2i", 0.4361, 0.3281, 0.0622], ["C", "2i", 0.473, 0.2944, 0.2778], ["C", "2i", 0.4677, 0.7755, 0.6006], ["C", "2i", 0.4813, 0.7735, 0.8457], ["C", "2i", 0.4959, 0.2447, 0.6274], ["O", "2i", 0.0328, 0.8038, 0.0787], ["O", "2i", 0.0819, 0.6546, 0.4897], ["O", "2i", 0.2013, 0.5203, 0.8518], ["O", "2i", 0.2905, 0.1073, 0.9147], ["O", "2i", 0.3575, 0.8947, 0.5951], ["O", "2i", 0.4512, 0.3077, 0.5031]], "relaxed_in": "r²SCAN+rVV10", "before_relaxation": {"source": "a measured one from the Crystallography Open Database", "space_group": "P-1", "cell": {"a": 7.507, "b": 9.912, "c": 10.491, "alpha": 82.83, "beta": 75.2, "gamma": 72.82}, "sites": [["Mo", "2i", 0.1794, 0.2838, 0.2285], ["H", "2i", 0.0272, 0.0591, 0.3812], ["H", "2i", 0.0487, 0.8216, 0.8306], ["H", "2i", 0.0746, 0.2814, 0.7574], ["H", "2i", 0.1015, 0.1192, 0.7508], ["H", "2i", 0.1015, 0.7736, 0.2409], ["H", "2i", 0.2511, 0.0189, 0.3879], ["H", "2i", 0.2579, 0.5361, 0.072], ["H", "2i", 0.2979, 0.509, 0.3037], ["H", "2i", 0.3321, 0.0072, 0.1597], ["H", "2i", 0.364, 0.7628, 0.4056], ["H", "2i", 0.4117, 0.8626, 0.8726], ["H", "2i", 0.4366, 0.3094, 0.9634], ["H", "2i", 0.4458, 0.1913, 0.6413], ["H", "2i", 0.4482, 0.3426, 0.6688], ["C", "2i", 0.0162, 0.2056, 0.7873], ["C", "2i", 0.0279, 0.3187, 0.4078], ["C", "2i", 0.0647, 0.6016, 0.8083], ["C", "2i", 0.076, 0.1337, 0.1264], ["C", "2i", 0.1314, 0.1411, 0.9818], ["C", "2i", 0.155, 0.0668, 0.3386], ["C", "2i", 0.2104, 0.0594, 0.201], ["C", "2i", 0.3272, 0.4553, 0.1115], ["C", "2i", 0.3496, 0.44, 0.2418], ["C", "2i", 0.4277, 0.3272, 0.0501], ["C", "2i", 0.465, 0.3, 0.2626], ["C", "2i", 0.4694, 0.7634, 0.6167], ["C", "2i", 0.4858, 0.7701, 0.8576], ["C", "2i", 0.4991, 0.269, 0.6072], ["O", "2i", 0.0235, 0.8101, 0.0696], ["O", "2i", 0.0593, 0.6588, 0.4856], ["O", "2i", 0.2065, 0.5292, 0.8297], ["O", "2i", 0.294, 0.108, 0.914], ["O", "2i", 0.3559, 0.877, 0.6091], ["O", "2i", 0.45, 0.3232, 0.4827]]}}, "values": {"formation_energy_eV_per_atom": -0.339, "energy_above_hull_meV_per_atom": 267, "cohesive_energy_eV_per_atom": 5.02, "band_gap_eV": 2.63, "gap_is_direct": false, "least_direct_gap_eV": 2.65, "density_g_per_cm3": 1.82, "volume_Å3_per_atom": 9.74, "magnetic_order": "none", "covalent_groups_of_non_metals_per_formula_unit": {"C5H7O2": 1, "C7H7O2": 1, "CO": 2}, "dimensions_of_bonding": 0, "is_polar": false, "nearest_neighbours_Å": {"H–C": 1.08, "C–O": 1.16, "C–C": 1.41, "Mo–C": 1.93}, "neighbours": {"Mo": "10 C (2 at 1.93 to 1.95 and 8 at 2.21 to 2.38 Å, the nearest two 81° apart)", "H1, H2, H3, H4, H5, H6, H7, H8, H9, H10, H11, H12, H13 and H14": "1 C at 1.08 to 1.09 Å", "C1 and C14": "3 H at 1.09 Å and 1 O at 1.44 Å", "C2 and C3": "1 O at 1.16 Å and 1 Mo at 1.93 to 1.95 Å (O–C–Mo 177 to 178°)", "C4, C7, C8, C9, C10 and C13": "1 H at 1.08 to 1.09 Å, 2 C at 1.41 to 1.47 Å (C–C–C 108 to 121°) and 1 Mo at 2.21 to 2.38 Å", "C5 and C12": "2 O at 1.22 to 1.35 Å and 1 C at 1.47 Å", "C6": "2 H at 1.08 Å (116° apart), 1 C at 1.41 Å and 1 Mo at 2.34 Å (C–C–Mo 67°)", "C11": "3 C (2 at 1.43 and 1 at 1.47 Å) and 1 Mo at 2.33 Å", "O1 and O6": "2 C at 1.34 to 1.44 Å (115 to 116° apart)", "O2, O3, O4 and O5": "1 C at 1.16 to 1.22 Å"}, "lowest_mixture_of_other_formulas": [{"formula": "C", "share_of_atoms": 0.357}, {"formula": "H2O", "space_group": "R-3", "share_of_atoms": 0.343, "formation_energy_eV_per_atom": -1.067, "structure_is_from": "the Materials Project"}, {"formula": "CH4", "space_group": "I-43m", "share_of_atoms": 0.214, "formation_energy_eV_per_atom": -0.258, "structure_is_from": "the Materials Project"}, {"formula": "MoO2", "space_group": "P2_1/c", "share_of_atoms": 0.086, "formation_energy_eV_per_atom": -2.156, "structure_is_from": "the Materials Project"}], "energy_above_that_mixture_meV_per_atom": 267}, "measured": ["Measured at 150 K: a = 7.507 Å, b = 9.912 Å, c = 10.491 Å, α = 82.83°, β = 75.20° and γ = 72.82° (Organometallics, 2012; COD 4076349). The relaxed volume is 5.4% smaller. In the measured cell, the relaxed fractional coordinates put the farthest atom 0.56 Å from its measured place."], "notes_on_the_results": {"notes": ["DFT reaches this structure both by itself and after a learned potential has taken the relaxation's first steps. No distortion of lower symmetry was looked for, except any that an order of spins or orbitals brings, so the crystal may be unstable against one.", "Its volume ends 5% smaller than in the measured structure from which it began. The calculation leaves out thermal and zero-point expansion.", "The strongest bonds, judged by their lengths, form separate MoH₁₄C₁₄O₆ groups, and the shortest contact between those is H–O at 2.17 Å. Between atoms other than H it is C–O at 3.09 Å.", "No moments survive from a start with parallel spins.", "The band gap is indirect, from the zone-boundary point k = (0, 0.5, 0) to the zone-boundary point k = (0.5, 0, 0.5). The least direct gap lies at the zone-boundary point k = (0, 0.5, 0). Here k is in the reciprocal axes of the conventional cell."]}, "run_times": {"relaxation_and_ground_state": ["The learned potential PET-MAD, first guess at the structure, which DFT may not use (70 atoms): 37 s on 4 vCPUs (Intel Xeon).", "r²SCAN+rVV10 single point, 2 runs (70 atoms, spin-polarised): 20 s (12 k-points) and 24 s (18 k-points) on 16 vCPUs (Intel Xeon).", "r²SCAN+rVV10 relaxation, 3 runs (70 atoms): from 34 s (60 k-points, 2 steps) to 57 s (12 k-points, 15 steps) on 16 vCPUs (Intel Xeon), summing to 2.1 min.", "r²SCAN+rVV10 single point with band energies, 2 runs (70 atoms, 18 k-points): 32 s (bands at 59 k-points) and 47 s (bands at 96 k-points) on 16 vCPUs (Intel Xeon).", "Together these used 69 vCPU-minutes."]}}